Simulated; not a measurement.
{"formula": "Li2CrZrS4", "space_group": "P2/m", "property": "magnetic ground state among collinear orders", "method": {"name": "r²SCAN", "program": "dft", "known_error": "On metals of V to Ni other than oxides and halides in our tests, it told rightly whether a magnet has a net moment or is an antiferromagnet in 82 of 96, made strong magnets' net moments 14% too large on average, and gave moments to 13 of 22 that have no magnetic order. Its competing phases and elements may have used any of our builds. Put on one zero, their energies agreed within 0.13 meV per atom in nine of ten, but about one magnetic run in fifty ended in another state."}, "notes": ["The moments are spins alone, and a site's is that within a sphere whose radius is about 0.4 of its atom's shortest bond.", "The polarisation is averaged over about 0.1 eV.", "Moments that are too large can reverse the polarisation's sign, as they do in iron.", "In our tests r²SCAN made most magnetic metals' net moments too large, a few by over half. A weak moment can be several times too large, and even a large one may not be real.", "Without a U, r²SCAN can turn an insulating sulfide or selenide with moments into a metal, as r²SCAN did GaV₄S₈ in our tests, though most such metals had no gap in HSE06 either."], "caution": "Some of these results are doubtful; see the notes after them.", "values": {"magnetic_order": "ferromagnetic", "kind_of_order_is_decided_in_this_method": true, "net_moment_μB_per_formula_unit": 3.61, "magnetisation_T": 0.3, "site_moments_μB": {"Cr": 3.18, "Zr": 0.06}, "spin_polarisation_at_fermi_level_percent": 50, "list_of_orders": [{"order": "parallel spins", "energy_meV_per_magnetic_atom": 0}, {"order": "spins opposed in none of the Cr–Cr pairs at 3.64 Å, none at 6.24 Å and all at 6.40 Å", "energy_meV_per_magnetic_atom": 6.0}, {"order": "spins opposed in none of the Cr–Cr pairs at 3.64 Å, half at 6.24 Å and half at 6.40 Å", "energy_meV_per_magnetic_atom": 7.8}, {"order": "spins opposed in all of the Cr–Cr pairs at 3.64 Å, all at 6.24 Å and all at 6.40 Å", "energy_meV_per_magnetic_atom": 12.1}]}, "structure": {"cell": {"a": 6.236, "b": 3.642, "c": 6.4, "beta": 108.32}, "sites": [["Li", "1a", 0, 0, 0], ["Li", "1e", 0.5, 0.5, 0], ["Cr", "1f", 0, 0.5, 0.5], ["Zr", "1g", 0.5, 0, 0.5], ["S", "2m", 0.2403, 0, 0.7364], ["S", "2n", 0.2409, 0.5, 0.2607]], "relaxed_in": "r²SCAN", "starting_structure": "a calculated one from the Alexandria database"}, "ground_state": {"method": "r²SCAN", "program": "dft", "energy_above_hull_meV_per_atom": 39}, "notes_on_the_results": {"notes": ["By their coarse meshes of k-points, the list's energies can be several meV off.", "This is the lowest state found from ten collinear starts. The list's distances and energies, per Cr, are from rougher runs with fewer k-points, on the structure relaxed from parallel spins. With the two compared states relaxed and with the full k-points, the best other state lies 5.1 meV per Cr higher. The list leaves out further states, from +15.4 up."]}}